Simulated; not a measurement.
{"formula": "Ho3Pd2Ga9", "space_group": "Immm", "property": "relaxed structure and formation energy", "method": {"name": "r²SCAN", "program": "our DFT code", "known_error": "On compounds of trivalent lanthanides with 4f in the core in our tests, it missed measured volumes by 1.5% and five formation enthalpies by 0.1 eV per atom on average. Its competing phases and elements may have used one too. Put on one zero, their energies agreed within 0.13 meV per atom in nine of ten, but about one magnetic run in fifty ended in another state."}, "notes": ["A learned potential took the relaxation's first steps, and DFT finished it. No distortion of lower symmetry was looked for, except any that an order of spins or orbitals brings, so the crystal may be unstable against one.", "The hull is built from a list of measured and predicted phases of these elements, in the same method. Most of those were relaxed by a learned potential and then loosely by DFT, which in a few left the potential's cell as it was.", "The states at the Fermi level are averaged over about 0.1 eV.", "A label such as Ho1 counts that element's sites, in the structure's order.", "Our list of phases has no other structure of this formula, so none was compared.", "Ho is calculated as trivalent, with its 4f electrons held in the core, so their moment and levels are left out. Its PAW file is pslibrary's, regenerated with an added f projector that was set by agreement with VASP.", "Holding 4f in the core leaves false steps in formation energy from one lanthanide to the next. The energy above the hull mostly cancels these steps. A frozen 4f shell overstates the lanthanides' contraction. In our r²SCAN tests against measured cells, insulators' volumes were typically 2% too large with Pr or Nd and 1 to 2% too small with Dy to Tm, against 0.5% too large with Y, La or Lu."], "values": {"formation_energy_eV_per_atom": -0.71, "energy_above_hull_meV_per_atom": 0, "band_gap_eV": 0.0, "states_at_fermi_level_per_eV_per_atom": 0.17, "unenhanced_sommerfeld_coefficient_mJ_per_K2_per_mol_of_atoms": 0.4, "density_g_per_cm3": 8.94, "volume_Å3_per_atom": 17.71, "magnetic_order_without_4f_moments": "none", "dimensions_of_bonding": 3, "is_polar": false, "nearest_neighbours_Å": {"Ga–Ga": 2.49, "Pd–Ga": 2.58, "Ho–Pd": 3.03, "Ho–Ga": 3.05}, "neighbours": {"Ho1": "12 Ga (8 at 3.14 and 4 at 3.15 Å)", "Ho2": "2 Pd at 3.03 Å and 12 Ga (8 at 3.05, 2 at 3.25 and 2 at 3.34 Å)", "Pd": "8 Ga (2 at 2.58, 4 at 2.74 and 2 at 2.76 Å) and 2 Ho at 3.03 Å", "Ga1": "4 Ga at 2.68 Å, 4 Pd at 2.76 Å and 4 Ho at 3.25 Å [cuboctahedron]", "Ga2": "4 Ga (2 at 2.55 and 2 at 2.68 Å), 2 Pd at 2.74 Å and 4 Ho (2 at 3.05, 1 at 3.15 and 1 at 3.34 Å)", "Ga3": "4 Ga (1 at 2.49, 2 at 2.55 and 1 at 2.68 Å), 1 Pd at 2.58 Å and 4 Ho (2 at 3.05 and 2 at 3.14 Å)"}, "shortest_distances_of_other_pairs_Å": {"Pd–Pd": 3.53, "Ho–Ho": 3.76}, "lowest_mixture_of_other_formulas": [{"formula": "Ho6Pd5Ga17", "space_group": "C2/m", "share_of_atoms": 0.625, "formation_energy_eV_per_atom": -0.747, "structure_is_by_analogy": true}, {"formula": "Ho4PdGa12", "space_group": "Im-3m", "share_of_atoms": 0.247, "formation_energy_eV_per_atom": -0.647, "structure_is_from": "the Materials Project"}, {"formula": "Ho4Pd3Ga16", "space_group": "P4/mmm", "share_of_atoms": 0.128, "formation_energy_eV_per_atom": -0.609, "structure_is_from": "Alexandria"}], "energy_above_that_mixture_meV_per_atom": -6}, "structure": {"cell": {"a": 4.237, "b": 9.408, "c": 12.438}, "sites": [["Ho", "2a", 0, 0, 0], ["Ho", "4i", 0, 0, 0.3023], ["Pd", "4h", 0, 0.1877, 0.5], ["Ga", "2d", 0.5, 0, 0.5], ["Ga", "8l", 0, 0.2811, 0.1382], ["Ga", "8l", 0, 0.3674, 0.3435]], "relaxed_in": "r²SCAN", "before_relaxation": {"source": "a calculated one from the Materials Project", "space_group": "Immm", "cell": {"a": 4.302, "b": 9.481, "c": 12.611}, "sites": [["Ho", "2a", 0, 0, 0], ["Ho", "4i", 0, 0, 0.2998], ["Pd", "4h", 0, 0.1821, 0.5], ["Ga", "2d", 0.5, 0, 0.5], ["Ga", "8l", 0, 0.2821, 0.1371], ["Ga", "8l", 0, 0.3667, 0.3449]]}}, "notes_on_the_results": {"notes": ["The formation energy is relative to hcp Ho (taken without spin, though weak 5d moments would lower it by about 20 meV per atom), fcc Pd (ferromagnetic in r²SCAN, unlike the real metal; the moments lower it by about 10 meV per atom) and α-Ga.", "The relaxed crystal is itself among the listed phases, one from the Materials Project, and the Materials Project or the COD lists a sample in its space group.", "No lower state came from starting with parallel spins.", "Its electrons could fill whole bands, but these overlap the next by at least 0.90 eV."]}, "run_times": {"relaxation_and_ground_state": ["The learned potential PET-OMat, first guess at the structure, which DFT may not use (14 atoms): 6 s on 4 vCPUs (AMD EPYC).", "Our DFT code, r²SCAN single point, 4 runs (14 atoms): from 11 s (135 k-points, light settings) to 30 s (135 k-points, spin-polarised, light settings) on 4 vCPUs (AMD EPYC), summing to 83 s.", "Our DFT code, r²SCAN single point (14 atoms, 400 k-points): 15 s on 16 vCPUs (AMD EPYC).", "Our DFT code, r²SCAN relaxation (14 atoms, 160 k-points, 6 steps): 15 s on 16 vCPUs (AMD EPYC).", "Our DFT code, r²SCAN single point with band energies (14 atoms, 288 k-points, bands at 166 k-points): 41 s on 16 vCPUs (Intel Xeon).", "Together these used 25 vCPU-minutes."]}}